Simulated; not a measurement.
{"formula": "TlUH2F8", "space_group": "P-1", "property": "band gap", "method": {"name": "HSE06, without phonons or spin–orbit coupling", "program": "dft", "known_error": "We have no test on such magnets, and in our tests on four magnetic dioxides of actinides HSE06 missed the measured gap by 0.3 eV on average."}, "notes": ["Spin–orbit coupling, which is left out, splits a partly filled f shell, and may change this gap markedly.", "Coordinates of k are in the reciprocal axes of the conventional cell.", "The remaining notes are on the crystal's structure and ground state.", "A partly filled 5f shell has several states in r²SCAN, and a calculation can end in one that is up to 0.1 eV per atom above the lowest, with another gap and another ranking of the magnetic orders. In our tests against measurement, r²SCAN bound uranium's fluorides and chlorides too strongly, by 0.06 to 0.24 eV per atom, and most at its highest valences.", "The ground state's moments on uranium are the spins alone, without the orbital moments that spin–orbit coupling brings. The real moments on uranium, and their order, may be quite different, or they may vanish.", "r²SCAN puts the filled 5f levels of uranium too high and the empty ones too low, so the real gap may be much wider than r²SCAN's, as it was by 1.5 to 2 eV in our tests of three dioxides.", "r²SCAN+rVV10 can choose the wrong magnetic order, or give one to a crystal that really has none."], "caution": "The crystal's structure or ground state is in some doubt; see the notes after the results.", "structure": {"cell": {"a": 4.795, "b": 4.806, "c": 8.239, "alpha": 98.25, "beta": 89.16, "gamma": 108.85}, "sites": [["Tl", "1a", 0, 0, 0], ["U", "1b", 0, 0, 0.5], ["H", "2i", 0.4525, 0.6508, 0.1893], ["F", "2i", 0.2463, 0.1972, 0.3149], ["F", "2i", 0.2558, 0.7313, 0.4958], ["F", "2i", 0.2641, 0.2754, 0.7073], ["F", "2i", 0.309, 0.6347, 0.105]], "relaxed_in": "r²SCAN+rVV10", "starting_structure": "a calculated one from the Alexandria database"}, "values": {"band_gap_eV": 4.26, "gap_type": "direct", "valence_top_at": "zone-boundary point k = (0.5, 0, −0.5)", "conduction_bottom_at": "zone-boundary point k = (0.5, 0, −0.5)", "least_direct_gap_eV": 4.26, "band_gap_with_spin_orbit_eV": null}, "ground_state": {"method": "r²SCAN+rVV10", "program": "dft", "energy_above_hull_meV_per_atom": 19, "band_gap_eV": 1.99, "band_gap_with_spin_orbit_eV": 1.7, "magnetic_order": "ferromagnetic", "kind_of_order_is_decided_in_this_method": false}, "notes_on_the_results": {"notes": ["Both edges belong to the majority spin.", "The conduction bands are as low at Γ, to within 0.01 eV.", "HSE06 with spin–orbit coupling isn't set up here for magnets. The change that the coupling makes in r²SCAN+rVV10 would leave a gap of 3.98 eV, but what it does to this partly filled shell there needn't hold in HSE06.", "The remaining notes are on the crystal's structure and ground state.", "The magnetic order is undecided, since the lowest states are too close to rank with confidence."]}, "run_times": {"this_property": ["HSE06 single point with band energies, 2 runs (12 atoms, 50 k-points, bands at 7 k-points, spin-polarised): 1.7 to 2.7 min each on 16 vCPUs.", "PBEsol+U single point, 2 runs (12 atoms, 18 k-points, spin-polarised): 9 to 13 s each on 4 vCPUs (Intel Xeon).", "PBEsol+U search for the lowest filling of the orbitals (12 atoms, 18 k-points, spin-polarised, light settings): 32 s on 4 vCPUs (Intel Xeon).", "Together these used 75 vCPU-minutes."]}}